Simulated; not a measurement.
{"formula": "PbTiO3", "space_group": "P4mm", "property": "surface energy and band edges", "of": {"face": "(0 0 1)", "terminations": ["half a plane of Pb, with 2 O at 1.56 Å beneath it as cut", "half a plane of Pb, with O at 0.72 Å beneath it as cut"]}, "method": {"name": "r²SCAN on a slab", "program": "dft"}, "notes": ["The cut leaves half of one plane on each side, and a face that ends in a whole plane can have very different values.", "The cut breaks 27.1 Pb–O (2.48 to 2.81 Å) bonds per nm², for the two new faces together.", "The slab's two sides differ, so its energy and stress are their means, and any pair of numbers is in the order of the terminations.", "The slab is bare and stoichiometric. A learned potential (PET-OMat) chose its cut.", "The values leave out spin–orbit coupling.", "The remaining notes are on the crystal's structure and ground state.", "The gap in r²SCAN is typically 20 to 30% too narrow, by our tests."], "caution": "Some of these results are doubtful; see the notes after them.", "structure": {"cell": {"a": 3.842, "c": 4.486}, "sites": [["Pb", "1a", 0, 0, 0], ["Ti", "1b", 0.5, 0.5, 0.4515], ["O", "1b", 0.5, 0.5, 0.8396], ["O", "2c", 0.5, 0, 0.3486]], "relaxed_in": "r²SCAN", "starting_structure": "a measured one from the Crystallography Open Database", "slab": {"atoms": 50, "thickness_A": 22.4, "surface_cell": {"a": 3.84, "b": 7.68, "gamma": 90.0}}}, "values": {"mean_surface_energy_J_per_m2": null, "ionisation_energy_eV": null, "electron_affinity_eV": null}, "ground_state": {"method": "r²SCAN", "program": "dft", "energy_above_hull_meV_per_atom": 0, "magnetic_order": "none"}, "notes_on_the_results": {"notes": ["As cut, the slab has an electric field inside, from a polar cut or from charge that passes between its sides, and it wasn't relaxed. Another termination of this face needn't have one. Such a field tilts a slab's levels, and makes its energy depend on its thickness. So its figures are unreliable, and none is given as a value.", "The remaining notes are on the crystal's structure and ground state.", "Its cell's c ends 8% longer than in the measured structure from which it began, which is beyond the usual error."], "on_the_method": {"known_error": "None applies, since it gives no value."}}, "run_times": {"this_property": ["The learned potential PET-OMat, first guess at the structure, which DFT may not use (5 atoms): 9 s on 4 vCPUs (AMD EPYC).", "The learned potential PET-OMat, screening and relaxations of candidate slabs, 4 runs (at most 128 atoms): from 48 s (1 face) to 4.7 min (12 faces) on 16 vCPUs (AMD EPYC), summing to 8.3 min.", "r²SCAN single point, 11 runs: from 22 s (30 atoms, 30 k-points, cell with vacuum) to 13 min (90 atoms, 60 k-points, cell with vacuum) on 16 vCPUs, summing to 31 min.", "r²SCAN single point, 10 runs: from 6 s (5 atoms, 210 k-points) to 2.7 min (40 atoms, 8 k-points, cell with vacuum) on 4 vCPUs, summing to 7.0 min.", "r²SCAN relaxation in a fixed cell, 6 runs (cell with vacuum): from 98 s (20 atoms, 20 k-points, 8 steps) to 4.6 min (60 atoms, 10 k-points, 6 steps) on 16 vCPUs, summing to 20 min.", "r²SCAN single point with band energies, 3 runs (cell with vacuum): from 82 s (30 atoms, 30 k-points, bands at 39 k-points) to 3.7 min (60 atoms, 18 k-points, bands at 26 k-points) on 16 vCPUs, summing to 7.6 min.", "r²SCAN single point with band energies, 2 runs (5 atoms, bands at 1 k-point): 2 s (108 k-points) and 6 s (180 k-points) on 4 vCPUs (AMD EPYC).", "HSE06 single point with band energies (5 atoms, 180 k-points, bands at 2 k-points): 11 s on 16 vCPUs (AMD EPYC).", "HSE06 single point, 3 runs (cell with vacuum): from 84 s (20 atoms, 12 k-points) to 12 min (40 atoms, 8 k-points) on 16 vCPUs, summing to 17 min.", "Together these used 23 vCPU-hours.", "These runs were for 5 cuts of its faces together."]}}